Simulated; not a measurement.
{"formula": "AlVO4", "space_group": "C2/m", "property": "point defect", "of": {"defect": "interstitial O"}, "method": {"name": "HSE06 supercell at one k-point, with the atoms held where r²SCAN left them after a search in PBEsol, and corrected for its size", "program": "VASP 6.6.1, with our DFT code for the band gap and the permittivities, and pydefect 0.10.1 for the correction"}, "notes": ["Charges from +2 to −2 were calculated, in a supercell of 96 atoms whose images lie 9.6 Å apart. There, at one mean-value k-point, away from Γ, VASP relaxed 13 defect structures with PBEsol, and then, with r²SCAN, the best at each charge that the defect held. A relaxation stops, often at its first step in the second functional, once it is predicted to gain under 4 meV more in the first or 8 meV in the second, and that gain is counted. One that runs out of steps may have up to 50 meV left. The size correction (after Kumagai and Oba) uses a static permittivity of 11 to 32 by axis.", "VASP then ran HSE06 on six of the defect's structures and on the perfect cell, with the atoms held. Those are the states that were stable in r²SCAN or might become so, and the hybrid hasn't tested any other charge. The valence-band top is the perfect cell's highest level, moved by r²SCAN's step from its k-point to the true top, and the gap of 3.9 eV is HSE06's by our DFT code.", "Each charge's spin was chosen at a k-point that splits degenerate levels, and in PBEsol unless another came close there, so a higher one may be the true one. Only its likeliest places were calculated, so a lower one may have been missed. Only the nearest neighbours are listed, so longer bonds may be left out.", "In such a compound of V, HSE06's gap may be too wide as well as too narrow, and the levels' depths err with it.", "The remaining notes are on the crystal's structure and ground state.", "In our tests on thirteen oxides of pentavalent V, the gap in r²SCAN was from 13% narrower than the measured one to 30% wider, and more often wider."], "caution": "Some of these results are doubtful; see the notes after them.", "structure": {"cell": {"a": 11.665, "b": 3.601, "c": 6.372, "beta": 107.87}, "sites": [["Al", "4i", 0.2053, 0, 0.3179], ["V", "4i", 0.1012, 0, 0.7386], ["O", "4i", 0.0515, 0, 0.3465], ["O", "4i", 0.1405, 0, 0.0088], ["O", "4i", 0.2616, 0, 0.6476], ["O", "4i", 0.3667, 0, 0.3027]], "relaxed_in": "r²SCAN", "starting_structure": "a calculated one from the Alexandria database"}, "values": {"host_band_gap_eV": 3.87, "stable_charges": [2, 1, 0, -2], "transition_levels": [{"charges": "+2/+1", "above_valence_band_eV": 1.06, "below_conduction_band_eV": 2.81}, {"charges": "+1/0", "above_valence_band_eV": 1.75, "below_conduction_band_eV": 2.12}, {"charges": "0/-2", "above_valence_band_eV": 2.26, "below_conduction_band_eV": 1.61}]}, "ground_state": {"method": "r²SCAN", "program": "our DFT code", "energy_above_hull_meV_per_atom": 11, "magnetic_order": "none"}, "notes_on_the_results": {"notes": ["As the Fermi level rises through the gap, the defect's charge goes from +2 to +1, then 0, then −2. (+2/+1) lies 1.06 eV above the valence-band top and 2.81 eV below the conduction-band bottom. (+1/0) lies 1.75 eV above the valence-band top and 2.12 eV below the conduction-band bottom. (0/−2) lies 2.26 eV above the valence-band top and 1.61 eV below the conduction-band bottom. It takes more than one electron at once (negative U), and there the charge −1 lies 0.73 eV higher.", "Counting from the valence-band top, the study from r²SCAN's energies, in the same gap, has (+2/+1) at 1.04 eV; (+1/0) at 1.68 eV; (0/−2) at 2.26 eV.", "At a charge of −2, it has 1 V at 1.61 Å, and one V atom has moved 1.1 Å towards it. At a charge of 0, it has 1 O at 1.45 Å and 1 V at 1.76 Å. At a charge of +1, with one unpaired electron and 87% of the atoms' spin on two O, it has 1 O at 1.30 Å. At a charge of +2, it has 2 O at 1.47 Å.", "At a charge of 0, HSE06 leaves a force of 1.5 eV/Å, net of any in the perfect cell, on an atom, so that state might gain up to some tenths of an eV by relaxing.", "The remaining notes are on the crystal's structure and ground state.", "The crystal lies 11 meV per atom above another structure of this formula, one from the Materials Project in space group P-1."], "on_the_method": {"known_error": "This sort of defect wasn't checked systematically, but donors' levels deeper than 0.1 eV were 0.3 eV from measured ones on average, and anion vacancies' 0.5 eV."}}, "run_times": {"this_property": ["Our DFT code, r²SCAN single point (12 atoms, 80 k-points): 7 s on 4 vCPUs (Intel Xeon).", "Our DFT code, HSE06 single point with band energies (12 atoms, 80 k-points, bands at 8 k-points): 76 s on 16 vCPUs (Intel Xeon).", "Our DFT code, r²SCAN single point with band energies (12 atoms, 196 k-points, bands at 4 k-points): 13 s on 4 vCPUs (Intel Xeon).", "Our DFT code, r²SCAN DFPT Γ-point phonons, permittivity and Born charges with their ground state (12 atoms, 120 k-points, further k-points of its own for the field's response): 20 s on 16 vCPUs (AMD EPYC).", "pydefect, finite-size charge corrections, 27 runs: 2 to 7 s each on 4 vCPUs, summing to 76 s.", "Its runs, timed or not, include those on the perfect crystal, and the semilocal search for the defect's structures."]}}